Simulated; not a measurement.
{"formula": "LaZr2Zn", "space_group": "P4mm", "property": "plasma frequency and Fermi velocity", "method": {"name": "r²SCAN", "program": "The DFT code and BoltzTraP2 26.3.1", "known_error": "In our tests on 28 metals, its plasma frequencies missed the measured ones by 13% in the median and were mostly too high, most of all in the magnets Fe and FeSn, at 1.7 and 2.6 times the measured."}, "notes": ["BoltzTraP2 interpolated the bands from 192 irreducible k-points. The sums over the Fermi surface are at 300 K, without spin–orbit coupling. The plasma frequency is Drude's, unscreened. All electrons are taken to have one mean free path λ, which isn't calculated. Correlations that make electrons heavier are left out."], "structure": {"cell": {"a": 3.313, "c": 8.868}, "sites": [["La", "1a", 0, 0, 0], ["Zr", "1a", 0, 0, 0.4461], ["Zr", "1b", 0.5, 0.5, 0.6807], ["Zn", "1b", 0.5, 0.5, 0.2522]], "relaxed_in": "r²SCAN", "starting_structure": "a calculated one from the Alexandria database"}, "values": {"plasma_frequency_eV": 3.64, "rms_fermi_velocity_1e5_m_per_s": 3.23, "resistivity_times_mean_free_path_1e-16_ohm_m2": 13.4, "lowest_plasma_frequency_eV": 2.91, "highest_plasma_frequency_eV": 3.96, "resistivity_times_mean_free_path_along_best_axis_1e-16_ohm_m2": 11.0, "resistivity_times_mean_free_path_along_worst_axis_1e-16_ohm_m2": 24.0}, "ground_state": {"method": "r²SCAN", "program": "dft", "energy_above_hull_meV_per_atom": 108, "magnetic_order": "none"}, "notes_on_the_results": {"notes": ["The plasma frequency is 3.96 eV in the ab plane and 2.91 along c, with a root mean square of 3.64. On their own k-mesh, these sums have 1.19 states per eV and atom at the Fermi level.", "The resistivity times λ is 11.0 × 10⁻¹⁶ Ω m² in the ab plane and 24.0 along c, with a harmonic mean of 13.4."]}, "run_times": {"this_property": ["r²SCAN single point with band energies, 3 runs (4 atoms, 432 k-points): from 11 s (bands at 84 k-points) to 24 s (bands at 320 k-points) on 4 vCPUs, summing to 51 s.", "BoltzTraP2, band interpolation and Boltzmann transport, 2 runs (4 atoms, 4 bands): 4 s (84 irreducible k-points) and 4 s (192 irreducible k-points) on 4 vCPUs (Intel Xeon).", "Together these used 3.9 vCPU-minutes."]}}